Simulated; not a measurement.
{"formula": "VAsTe4", "space_group": "C2/m", "property": "magnetic ground state among collinear orders", "method": {"name": "r²SCAN+rVV10", "program": "dft", "known_error": "On metals of V to Ni other than oxides and halides in our tests, it told rightly whether a magnet has a net moment or is an antiferromagnet in 82 of 96, made strong magnets' net moments 14% too large on average, and gave moments to 13 of 22 that have no magnetic order. Its competing phases and elements may have used any of our builds. Put on one zero, their energies agreed within 0.13 meV per atom in nine of ten, but about one magnetic run in fifty ended in another state."}, "notes": ["The moments are spins alone, and a site's is that within a sphere whose radius is about 0.4 of its atom's shortest bond.", "A label such as Te1 counts that element's sites, in the structure's order.", "The values with spin–orbit coupling rest on a further run, with no atom moved and the spins started along c. All the others leave it out.", "The polarisation is averaged over about 0.1 eV.", "Moments that are too large can reverse the polarisation's sign, as they do in iron.", "In our tests, without rVV10, r²SCAN made most magnetic metals' net moments too large, a few by over half. A weak moment can be several times too large, and even a large one may not be real."], "caution": "Some of these results are doubtful; see the notes after them.", "structure": {"cell": {"a": 13.496, "b": 3.55, "c": 7.125, "beta": 98.47}, "sites": [["V", "2a", 0, 0, 0], ["As", "2d", 0, 0.5, 0.5], ["Te", "4i", 0.1253, 0, 0.3411], ["Te", "4i", 0.3781, 0, 0.1407]], "relaxed_in": "r²SCAN+rVV10", "starting_structure": "a calculated one from the Alexandria database"}, "values": {"magnetic_order": "ferromagnetic", "kind_of_order_is_decided_in_this_method": false, "net_moment_μB_per_formula_unit": 1.39, "magnetisation_T": 0.096, "site_moments_μB": {"V": 1.7, "As": 0.05, "Te1": -0.04, "Te2": -0.15}, "spin_polarisation_at_fermi_level_percent": 0, "with_spin_orbit": {"sizes_of_spin_moments_μB": {"V": 1.68, "Te": 0.12}, "net_spin_moment_μB_per_formula_unit": 1.21}, "without_it_on_the_same_k_points": {"sizes_of_spin_moments_μB": {"V": 1.65, "Te": {"from": 0.07, "to": 0.17}}, "net_spin_moment_μB_per_formula_unit": 1.16}, "list_of_orders": [{"order": "parallel spins", "energy_meV_per_magnetic_atom": 0}, {"order": "spins opposed in none of the V–V pairs at 3.56 Å, all at 6.97 Å and none at 7.12 Å", "energy_meV_per_magnetic_atom": 4.1}, {"order": "spins opposed in none of the V–V pairs at 3.56 Å, half at 6.97 Å and none at 7.12 Å", "energy_meV_per_magnetic_atom": 4.8}, {"order": "spins opposed in all of the V–V pairs at 3.56 Å, half at 6.97 Å and half at 7.12 Å", "energy_meV_per_magnetic_atom": 67}]}, "ground_state": {"method": "r²SCAN+rVV10", "program": "dft", "energy_above_hull_meV_per_atom": 89}, "notes_on_the_results": {"notes": ["By their coarse meshes of k-points, the list's energies can be several meV off.", "The magnetic order is undecided, since the lowest states are too close to rank with confidence. One of them has opposed spins and no net moment, and the values are for another.", "This is the lowest state found from nine collinear starts. The list's distances and energies, per V, are from rougher runs with fewer k-points, on the structure relaxed from parallel spins. With the two compared states relaxed and with the full k-points, the best other state of short period lies 2.8 meV per V higher. An order that turns over less often, as with two layers up and two down, or unevenly, as with one spin in four, lies closer to parallel spins, at +2.1 meV per V with the full k-points, but isn't counted as the best other state. The list leaves out further states, from +70 up."]}}